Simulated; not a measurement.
{"formula": "V5Mo4Al", "space_group": "P4/mmm", "property": "Bader charges", "method": {"name": "r²SCAN, with Bader's analysis of the density", "program": "our DFT code", "known_error": "In our tests on over 100 crystals, our DFT code's and VASP's mean charges of an element differed by 0.01 e in the median, and by about 0.3 e at most, in perchlorates, where our DFT code's match a calculation with all the electrons."}, "notes": ["Sites are numbered by element in the order of the structure's list, and are given only where an element's atoms differ by 0.05 e or more.", "A Bader charge is not an oxidation state: in a salt it's usually smaller, and in an alloy it also counts how the atoms share the space.", "Our own script averages the atoms' charges, and gives any maximum of the density on a bond between two like atoms of a non-metal or metalloid to those atoms.", "Electrons between the atoms, as in an electride, count as an atom's unless the density has a maximum there."], "caution": "The crystal's structure or ground state is in some doubt; see the notes after the results.", "values": {"mean_charges_e": {"V": 0.58, "Mo": -0.7, "Al": -0.08}, "charges_of_unlike_sites_e": {"V1": 0.64, "V2": 0.67, "V3": 0.45, "Mo1": -0.68, "Mo2": -0.73}, "mean_basin_volumes_Å3": {"V": 11.3, "Mo": 18.1, "Al": 14.5}}, "structure": {"cell": {"a": 3.094, "c": 15.016}, "sites": [["V", "1a", 0, 0, 0], ["V", "2g", 0, 0, 0.2008], ["V", "2g", 0, 0, 0.3965], ["Mo", "2h", 0.5, 0.5, 0.1014], ["Mo", "2h", 0.5, 0.5, 0.3047], ["Al", "1d", 0.5, 0.5, 0.5]], "relaxed_in": "r²SCAN", "starting_structure": "a calculated one from the Alexandria database"}, "ground_state": {"method": "r²SCAN", "program": "our DFT code", "energy_above_hull_meV_per_atom": 33, "magnetic_order": "antiferromagnetic"}, "notes_on_the_results": {"notes": ["The remaining notes are on the crystal's structure and ground state.", "DFT often gives a metal weak moments that the real one lacks, so this one's may not be real."]}, "run_times": {"this_property": ["Our DFT code, r²SCAN single point with Bader charges (10 atoms, 676 k-points, spin-polarised): 65 s on 16 vCPUs (AMD EPYC)."]}}